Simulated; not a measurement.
{"series": "Ions by the loss of I from SnI2X2, in the gas", "what_changes": "the ligand X", "about": "These values are gathered from the members' own records, and the series may have further members that aren't given here. A pair of members is compared in the methods that have both. The methods disagree on it if two put it in opposite orders, each by more than any stated margin, and it's otherwise too close to tell if one is within that margin. Signs are counted likewise. A percentage is null where the mean size is within the margin. Agreement between methods doesn't show that they're right.", "quantities": [{"quantity": "the threshold at 0 K of dissociative attachment, with the electron on what is lost, in eV", "methods_and_checks": ["A threshold is the least energy that an electron has to bring for the parts at rest, with no barrier or resonance calculated, and a negative one means that the step gives out energy. Single points in PySCF, in a triple-zeta basis with diffuse functions (quadruple zeta for CCSD(T)), on ωB97X-D3(BJ) structures, with a shared spin–orbit shift and, unless the value is vertical, zero-point energy. A member may never have been made. Each ion has the lowest form that any start reached. Other isomers weren't searched for, and may lie lower. Thresholds of attachment aren't checked against measurements."], "members": [{"member": "e⁻ + SnH2I2 → SnH2I + I⁻ (X = H)", "ωB97M-V": -0.36, "PBE0-D3(BJ)": -0.31, "r²SCAN-D4": -0.42, "B2GP-PLYP-D3(BJ)": -0.23, "CCSD(T)": -0.32}, {"member": "e⁻ + SnMe2I2 → SnMe2I + I⁻ (X = Me)", "ωB97M-V": -0.19, "PBE0-D3(BJ)": -0.15, "r²SCAN-D4": -0.26, "B2GP-PLYP-D3(BJ)": -0.06, "CCSD(T)": -0.15}, {"member": "e⁻ + SnCl2I2 → SnCl2I + I⁻ (X = Cl)", "ωB97M-V": -0.65, "PBE0-D3(BJ)": -0.62, "r²SCAN-D4": -0.74, "B2GP-PLYP-D3(BJ)": -0.53, "CCSD(T)": -0.58}], "agreement": {"margin": 0.05, "all methods": {"on_each_member's_sign": {"agree": 3, "disagree": 0}, "on_each_pair's_order": {"agree": 3, "disagree": 0}}, "PBE0-D3(BJ) against ωB97M-V": {"on_each_member's_sign": {"agree": 3, "disagree": 0}, "on_each_pair's_order": {"agree": 3, "disagree": 0}, "mean_difference": 0.04, "mean_absolute_difference_as_percent_of_the_mean_size": 10.0, "mean_absolute_difference_in_changes_between_members_as_percent_of_their_mean_size": 4.3}, "r²SCAN-D4 against ωB97M-V": {"on_each_member's_sign": {"agree": 3, "disagree": 0}, "on_each_pair's_order": {"agree": 3, "disagree": 0}, "mean_difference": -0.0733, "mean_absolute_difference_as_percent_of_the_mean_size": 18.3, "mean_absolute_difference_in_changes_between_members_as_percent_of_their_mean_size": 6.5}, "B2GP-PLYP-D3(BJ) against ωB97M-V": {"on_each_member's_sign": {"agree": 3, "disagree": 0}, "on_each_pair's_order": {"agree": 3, "disagree": 0}, "mean_difference": 0.127, "mean_absolute_difference_as_percent_of_the_mean_size": 31.7, "mean_absolute_difference_in_changes_between_members_as_percent_of_their_mean_size": 2.2}, "CCSD(T) against ωB97M-V": {"on_each_member's_sign": {"agree": 3, "disagree": 0}, "on_each_pair's_order": {"agree": 3, "disagree": 0}, "mean_difference": 0.05, "mean_absolute_difference_as_percent_of_the_mean_size": 12.5, "mean_absolute_difference_in_changes_between_members_as_percent_of_their_mean_size": 6.5}}}, {"quantity": "the threshold at 0 K of dissociative ionisation, in eV", "methods_and_checks": ["A threshold is the least energy that an electron has to bring for the parts at rest, with no barrier or resonance calculated, and a negative one means that the step gives out energy. Single points in PySCF, in a triple-zeta basis with diffuse functions (quadruple zeta for CCSD(T)), on ωB97X-D3(BJ) structures, with a shared spin–orbit shift and, unless the value is vertical, zero-point energy. A member may never have been made. Each ion has the lowest form that any start reached. Other isomers weren't searched for, and may lie lower. The check that follows covers only the members that are marked as within it. On 16 measured thresholds of dissociative ionisation (of halomethanes, three hydrides and three carbonyls), ωB97M-V is off by a mean of 0.25 eV (2.1%), which passes the limit of 3% that was set beforehand, as do its trends."], "members": [{"member": "e⁻ + SnH2I2 → SnH2I⁺ + I + 2 e⁻ (X = H)", "ωB97M-V": 10.12, "PBE0-D3(BJ)": 10.21, "r²SCAN-D4": 10.22, "B2GP-PLYP-D3(BJ)": 10.18, "CCSD(T)": 10.15}, {"member": "e⁻ + SnMe2I2 → SnMe2I⁺ + I + 2 e⁻ (X = Me)", "ωB97M-V": 9.55, "PBE0-D3(BJ)": 9.61, "r²SCAN-D4": 9.61, "B2GP-PLYP-D3(BJ)": 9.61, "CCSD(T)": 9.59}, {"member": "e⁻ + SnCl2I2 → SnCl2I⁺ + I + 2 e⁻ (X = Cl)", "ωB97M-V": 10.58, "PBE0-D3(BJ)": 10.65, "r²SCAN-D4": 10.64, "B2GP-PLYP-D3(BJ)": 10.65, "CCSD(T)": 10.6}], "agreement": {"margin": 0.05, "all methods": {"on_each_member's_sign": {"agree": 3, "disagree": 0}, "on_each_pair's_order": {"agree": 3, "disagree": 0}}, "PBE0-D3(BJ) against ωB97M-V": {"on_each_member's_sign": {"agree": 3, "disagree": 0}, "on_each_pair's_order": {"agree": 3, "disagree": 0}, "mean_difference": 0.0733, "mean_absolute_difference_as_percent_of_the_mean_size": 0.7, "mean_absolute_difference_in_changes_between_members_as_percent_of_their_mean_size": 2.9}, "r²SCAN-D4 against ωB97M-V": {"on_each_member's_sign": {"agree": 3, "disagree": 0}, "on_each_pair's_order": {"agree": 3, "disagree": 0}, "mean_difference": 0.0733, "mean_absolute_difference_as_percent_of_the_mean_size": 0.7, "mean_absolute_difference_in_changes_between_members_as_percent_of_their_mean_size": 3.9}, "B2GP-PLYP-D3(BJ) against ωB97M-V": {"on_each_member's_sign": {"agree": 3, "disagree": 0}, "on_each_pair's_order": {"agree": 3, "disagree": 0}, "mean_difference": 0.0633, "mean_absolute_difference_as_percent_of_the_mean_size": 0.6, "mean_absolute_difference_in_changes_between_members_as_percent_of_their_mean_size": 1.0}, "CCSD(T) against ωB97M-V": {"on_each_member's_sign": {"agree": 3, "disagree": 0}, "on_each_pair's_order": {"agree": 3, "disagree": 0}, "mean_difference": 0.03, "mean_absolute_difference_as_percent_of_the_mean_size": 0.3, "mean_absolute_difference_in_changes_between_members_as_percent_of_their_mean_size": 1.9}}}, {"quantity": "the threshold at 0 K of dissociative attachment, with the electron on what remains, in eV", "methods_and_checks": ["A threshold is the least energy that an electron has to bring for the parts at rest, with no barrier or resonance calculated, and a negative one means that the step gives out energy. Single points in PySCF, in a triple-zeta basis with diffuse functions (quadruple zeta for CCSD(T)), on ωB97X-D3(BJ) structures, with a shared spin–orbit shift and, unless the value is vertical, zero-point energy. A member may never have been made. Each ion has the lowest form that any start reached. Other isomers weren't searched for, and may lie lower. Thresholds of attachment aren't checked against measurements."], "members": [{"member": "e⁻ + SnH2I2 → SnH2I⁻ + I (X = H)", "ωB97M-V": -0.11, "PBE0-D3(BJ)": 0.04, "r²SCAN-D4": -0.03, "B2GP-PLYP-D3(BJ)": 0.03, "CCSD(T)": -0.09}, {"member": "e⁻ + SnMe2I2 → SnMe2I⁻ + I (X = Me)", "ωB97M-V": 0.28, "PBE0-D3(BJ)": 0.47, "r²SCAN-D4": 0.39, "B2GP-PLYP-D3(BJ)": 0.41, "CCSD(T)": 0.28}, {"member": "e⁻ + SnCl2I2 → SnCl2I⁻ + I (X = Cl)", "ωB97M-V": -1.73, "PBE0-D3(BJ)": -1.57, "r²SCAN-D4": -1.63, "B2GP-PLYP-D3(BJ)": -1.64, "CCSD(T)": -1.68}], "agreement": {"margin": 0.05, "all methods": {"on_each_member's_sign": {"agree": 2, "disagree": 0, "too_close_to_tell": 1}, "on_each_pair's_order": {"agree": 3, "disagree": 0}}, "PBE0-D3(BJ) against ωB97M-V": {"on_each_member's_sign": {"agree": 2, "disagree": 0, "too_close_to_tell": 1}, "on_each_pair's_order": {"agree": 3, "disagree": 0}, "mean_difference": 0.167, "mean_absolute_difference_as_percent_of_the_mean_size": 23.6, "mean_absolute_difference_in_changes_between_members_as_percent_of_their_mean_size": 2.0}, "r²SCAN-D4 against ωB97M-V": {"on_each_member's_sign": {"agree": 2, "disagree": 0, "too_close_to_tell": 1}, "on_each_pair's_order": {"agree": 3, "disagree": 0}, "mean_difference": 0.0967, "mean_absolute_difference_as_percent_of_the_mean_size": 13.7, "mean_absolute_difference_in_changes_between_members_as_percent_of_their_mean_size": 1.5}, "B2GP-PLYP-D3(BJ) against ωB97M-V": {"on_each_member's_sign": {"agree": 2, "disagree": 0, "too_close_to_tell": 1}, "on_each_pair's_order": {"agree": 3, "disagree": 0}, "mean_difference": 0.12, "mean_absolute_difference_as_percent_of_the_mean_size": 17.0, "mean_absolute_difference_in_changes_between_members_as_percent_of_their_mean_size": 2.5}, "CCSD(T) against ωB97M-V": {"on_each_member's_sign": {"agree": 3, "disagree": 0}, "on_each_pair's_order": {"agree": 3, "disagree": 0}, "mean_difference": 0.0233, "mean_absolute_difference_as_percent_of_the_mean_size": 3.3, "mean_absolute_difference_in_changes_between_members_as_percent_of_their_mean_size": 2.5}}}]}